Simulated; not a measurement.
{"formula": "NiPd3Si4", "space_group": "P2_1/m", "property": "electric field gradients and quadrupole couplings", "method": {"name": "r²SCAN", "program": "our DFT code", "known_error": "In our tests on 74 crystals, 83 quadrupole couplings of various elements lay typically 10% from the measured ones, and within 25% four times in five, though small ones can be far off."}, "notes": ["The gradients are for atoms at rest. Vzz is the tensor's principal value of largest size. A coupling is the size of eQVzz/h, for the isotope's tabulated quadrupole moment Q (Stone, IAEA, INDC(NDS)-0833, 2021). A site's number counts its element's sites in the structure's order.", "The gradient at Ni is less sure than the known error says. In our repeats of gradients over 0.3 × 10²¹ V/m² that passed our other checks, our DFT code's and VASP's sizes differed by over a quarter at 17 of 48 sites of Ni and 12 of 44 of Ir, against 4% of all others."], "caution": "Some of these results are doubtful; see the notes after them.", "values": {"sites": {"Ni": {"Vzz_1e21_V_per_m2": -1.58, "asymmetry": 0.04, "Vzz_axis": "along a", "isotope": "61Ni", "quadrupole_coupling_size_MHz": 6.2, "highest_NQR_line_MHz": 3.1}, "Pd1": {"Vzz_1e21_V_per_m2": 3.18, "asymmetry": 0.81, "isotope": "105Pd", "quadrupole_coupling_size_MHz": 50.8, "highest_NQR_line_MHz": 13.9}, "Pd2": {"Vzz_1e21_V_per_m2": 3.71, "asymmetry": 0.97, "isotope": "105Pd", "quadrupole_coupling_size_MHz": 59.2, "highest_NQR_line_MHz": 15.8}, "Pd3": {"Vzz_1e21_V_per_m2": 3.39, "asymmetry": 0.35, "isotope": "105Pd", "quadrupole_coupling_size_MHz": 54.1, "highest_NQR_line_MHz": 15.9}, "Si1": {"Vzz_1e21_V_per_m2": -1.7, "asymmetry": 0.77}, "Si2": {"Vzz_1e21_V_per_m2": -2.16, "asymmetry": 0.18}, "Si3": {"Vzz_1e21_V_per_m2": -2.36, "asymmetry": 0.27}, "Si4": {"Vzz_1e21_V_per_m2": 2.82, "asymmetry": 0.96}}}, "structure": {"cell": {"a": 5.471, "b": 3.431, "c": 12.009, "beta": 90.19}, "sites": [["Ni", "2e", 0.0029, 0.25, 0.1501], ["Pd", "2e", 0.0065, 0.25, 0.6601], ["Pd", "2e", 0.501, 0.25, 0.0936], ["Pd", "2e", 0.5048, 0.25, 0.5995], ["Si", "2e", 0.1565, 0.25, 0.9619], ["Si", "2e", 0.1767, 0.25, 0.463], ["Si", "2e", 0.6821, 0.25, 0.2787], ["Si", "2e", 0.6971, 0.25, 0.7975]], "relaxed_in": "r²SCAN", "starting_structure": "an ordered model of a disordered alloy, made by putting other elements into a structure from the Materials Project or the Crystallography Open Database and relaxing it with the learned potential PET-OMat"}, "ground_state": {"method": "r²SCAN", "program": "our DFT code", "energy_above_hull_meV_per_atom": 37, "magnetic_order": "none"}, "notes_on_the_results": {"notes": ["At Ni, a coarser mesh of k-points changes the gradient by 15%.", "By Löwdin's projections, Ni's d orbitals hold 8.88 electrons, and dxy + dx²−y² − (dxz + dyz)/2 − dz² is −0.04, with z along the axis of Vzz. These counts move charge from anions to cations, so they compare only between sites with like neighbours, and to about 0.03 electron. A positive imbalance makes Vzz more positive, but uneven p orbitals, which aren't counted, often outweigh it.", "The gradient at Pd1, Pd2 and Pd3 is what is left of large parts that cancel. In our repeats of gradients over 0.3 × 10²¹ V/m² that passed our other checks, our DFT code's and VASP's sizes differed by over a quarter at 3 of 36 sites of Pd and 12 of 55 of Pt.", "At Pd1, Pd2, Pd3, Si1, Si2, Si3 and Si4, a coarser mesh of k-points may change the gradient by up to a quarter, or by 0.04 × 10²¹ V/m² where it is small.", "Where the asymmetry is near 1, Vzz's sign and axis say little."]}, "run_times": {"this_property": ["Our DFT code, r²SCAN single point with electric field gradients, 2 runs (16 atoms): 13 s (396 k-points) and 51 s (832 k-points) on 16 vCPUs.", "Our DFT code, r²SCAN single point (16 atoms, 396 k-points): 20 s on 16 vCPUs (AMD EPYC).", "Together these used 22 vCPU-minutes."]}}